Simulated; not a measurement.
{"formula": "DyOF", "space_group": "R-3m", "property": "point defect", "of": {"defect": "interstitial Dy"}, "method": {"name": "HSE06 supercell at one k-point, with the atoms held where r²SCAN left them after a search in PBEsol, and corrected for its size, with the 4f electrons of Dy held in the core, as many as Dy³⁺ has", "program": "VASP 6.6.1, with our DFT code for the band gap and the permittivities, and pydefect 0.10.1 for the correction", "known_error": "This sort of defect wasn't checked systematically, but donors' levels deeper than 0.1 eV were 0.3 eV from measured ones on average, and anion vacancies' 0.5 eV; any level at which the 4f shell of Dy gains or loses an electron is missing, and so is any charge that needs one."}, "notes": ["Charges from +3 to −1 were calculated, in a supercell of 66 atoms whose images lie 10.0 Å apart. There, at one mean-value k-point, away from Γ, VASP relaxed 13 defect structures with PBEsol, and then, with r²SCAN, the best at each charge that the defect held. A relaxation stops, often at its first step in the second functional, once it is predicted to gain under 4 meV more in the first or 8 meV in the second, and that gain is counted. One that runs out of steps may have up to 50 meV left. The size correction (after Kumagai and Oba) uses a static permittivity of 11.8 to 12.5 by axis.", "Each charge's spin was chosen at a k-point that splits degenerate levels, and in PBEsol unless another came close there, so a higher one may be the true one. Only its likeliest places were calculated, so a lower one may have been missed. Only the nearest neighbours are listed, so longer bonds may be left out.", "The remaining notes are on the crystal's structure and ground state.", "Dy is calculated as trivalent, with its 4f electrons held in the core, so their moment and levels are left out. Its PAW file is pslibrary's, regenerated with an added f projector that was set by agreement with VASP.", "The gap in r²SCAN is usually too narrow, but the 4f levels that are left out, above all Pr's and Tb's, can really lie inside a wide gap, and make the real one narrower still."], "caution": "Some of these results are doubtful; see the notes after them.", "values": {"host_band_gap_eV": 6.66, "stable_charges": [3, 2, 1, 0, -1], "transition_levels": [{"charges": "+3/+2", "above_valence_band_eV": 4.2, "below_conduction_band_eV": 2.46}, {"charges": "+2/+1", "above_valence_band_eV": 4.62, "below_conduction_band_eV": 2.04}, {"charges": "+1/0", "above_valence_band_eV": 5.57, "below_conduction_band_eV": 1.09}, {"charges": "0/-1", "above_valence_band_eV": 5.94, "below_conduction_band_eV": 0.72}]}, "structure": {"cell": {"a": 3.789, "c": 18.845}, "sites": [["Dy", "6c", 0, 0, 0.2417], ["O", "6c", 0, 0, 0.1213], ["F", "6c", 0, 0, 0.3696]], "relaxed_in": "r²SCAN", "starting_structure": "a calculated one from the Materials Project"}, "ground_state": {"method": "r²SCAN", "program": "our DFT code", "energy_above_hull_meV_per_atom": 0, "magnetic_order_without_4f_moments": "none"}, "notes_on_the_results": {"notes": ["VASP then ran HSE06 on five of the defect's structures and on the perfect cell, with the atoms held. Those are the states that were stable in r²SCAN or might become so, and the hybrid hasn't tested any other charge. The valence-band top is the perfect cell's highest level, moved by r²SCAN's step from its k-point to the true top, and the gap of 6.7 eV is HSE06's by our DFT code. The 4f electrons of Dy are held in the core, so any band edge, level or trapping that they would bring is left out.", "As the Fermi level rises through the gap, the defect's charge goes from +3 to +2, then +1, then 0, then −1. (+3/+2) lies 4.20 eV above the valence-band top and 2.46 eV below the conduction-band bottom. (+2/+1) lies 4.62 eV above the valence-band top and 2.04 eV below the conduction-band bottom. (+1/0) lies 5.57 eV above the valence-band top and 1.09 eV below the conduction-band bottom. (0/−1) lies 5.94 eV above the valence-band top and 0.72 eV below the conduction-band bottom.", "Counting from the valence-band top, the study from r²SCAN's energies, in the same gap, has (+3/+2) at 4.18 eV; (+2/+1) at 4.55 eV; (+1/0) at 5.47 eV; (0/−1) at 5.83 eV.", "At a charge of +3, it has 2 O at 2.21 Å and 6 F at 2.23 Å. At a charge of +2, with one unpaired electron and 52% of the atoms' spin on one Dy, it has 2 O at 2.26 Å and 6 F at 2.27 Å. At a charge of +1, with two unpaired electrons and 49% of the atoms' spin on one Dy, it has 6 F at 2.30 Å and 2 O at 2.31 Å. At a charge of 0, with one unpaired electron and 48% of the atoms' spin on one Dy, it has 2 O at 2.31 Å and 6 F at 2.31 Å. At a charge of −1, it has 2 O at 2.31 Å and 6 F at 2.32 Å.", "HSE06 often makes so wide a gap too narrow, by a few tenths of an eV or, in the widest, by over 2 eV, so levels may lie further from one edge or both than is given, and one just inside the true gap may be missed."]}, "run_times": {"this_property": ["Our DFT code, r²SCAN single point (6 atoms, 108 k-points): 5 s on 4 vCPUs (Intel Xeon).", "Our DFT code, HSE06 single point with band energies (6 atoms, 64 k-points, bands at 2 k-points): 18 s on 16 vCPUs (AMD EPYC).", "Our DFT code, r²SCAN single point with band energies (6 atoms, 256 k-points, bands at 4 k-points): 9 s on 4 vCPUs (AMD EPYC).", "Our DFT code, r²SCAN DFPT Γ-point phonons, permittivity and Born charges with their ground state (6 atoms, 108 k-points): 36 s on 4 vCPUs (AMD EPYC 9R45).", "pydefect, finite-size charge corrections, 20 runs: 2 to 3 s each on 4 vCPUs, summing to 47 s.", "Its runs, timed or not, include those on the perfect crystal, and the semilocal search for the defect's structures."]}}